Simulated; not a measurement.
{"formula": "Ti2CrCoIr2Ga2", "space_group": "P-4m2", "property": "magnetocrystalline anisotropy and orbital moments", "method": {"name": "r²SCAN with spin–orbit coupling, in the projected form, by second variation, summed by tetrahedra", "program": "dft", "known_error": "On 20 ferromagnetic metals in our tests, given their measured structures and orders, it had the measured easy direction for 16 and the anisotropy constant within a factor of two for 10, but another order can reverse its sign. r²SCAN has no unique form for spins that can tilt. On 60 random magnets with small cells, in the DFT code but with smearing, older PAW data and coarser k-meshes, the spin–orbit part in its multicollinear form, which we trust less, differed from the projected form's by a median of 21%, and had the other sign for 6. In the projected form, second variation came within 10% of self-consistent runs for 56 of the 58 of those that had both."}, "notes": ["In the calculated order, spins are parallel out to 4.27 Å, and opposed in all of the Co–Cr pairs at 4.29 Å and in none of the Co–Co pairs at 6.03 Å. The real crystal's pattern can be another.", "With so heavy an element, second variation can be a third off a self-consistent result.", "The anisotropy is for 0 K, and includes the dipolar energy. We haven't tested the orbital moments against measurements.", "An element's sites are numbered as they come in the structure.", "The remaining notes are on the crystal's structure and ground state.", "r²SCAN can give a metal moments that are too large, or that the real one lacks, and can choose the wrong order."], "values": {"anisotropy_constant_MJ_per_m3": -2.1, "anisotropy_energy_meV_per_magnetic_atom": -0.73, "easy_plane_at_right_angles_to": "c", "direction_is_clear_of_the_k_point_error": true, "spin_magnetisation_T": 0.1, "orbital_moments_μB": {"spins along c": {"Ti": -0.009, "Cr": 0.045, "Co": 0.028, "Ir1": 0.008, "Ir2": 0.0}, "spins along a": {"Ti": -0.014, "Cr": 0.043, "Co": 0.03, "Ir1": 0.0, "Ir2": 0.007}}}, "structure": {"cell": {"a": 4.265, "c": 6.093}, "sites": [["Ti", "2g", 0, 0.5, 0.258], ["Cr", "1a", 0, 0, 0], ["Co", "1c", 0.5, 0.5, 0.5], ["Ir", "1b", 0.5, 0.5, 0], ["Ir", "1d", 0, 0, 0.5], ["Ga", "2g", 0, 0.5, 0.7418]], "relaxed_in": "r²SCAN", "starting_structure": "a calculated one from the Open Quantum Materials Database"}, "ground_state": {"method": "r²SCAN", "program": "dft", "energy_above_hull_meV_per_atom": 0, "magnetic_order": "ferrimagnetic"}, "notes_on_the_results": {"notes": ["Spin–orbit coupling is added to the collinear state by second variation. In r²SCAN the spin moments within atomic spheres are Ti −0.11, Cr 2.70, Co −1.60, Ir2 −0.07 μB. The magnetic atoms are taken to be those of Cr and Co.", "The spins lie in the plane at right angles to c. Along c they cost 0.73 meV per magnetic atom more, so K = −2.10 MJ/m³, to within about 0.06 from the k-points and how they are summed.", "In meV per magnetic atom, the energy along a less that along c is made of −0.72 from spin–orbit coupling in second variation with smearing, +0.00 from removing the smearing and −0.02 from the dipolar fields between the atoms (without a sample's shape). Half the change in each element's spin–orbit energy is Ti +0.01, Cr +0.08, Co −0.01, Ir −0.79, Ga +0.02. That splits what two elements cause together equally between them, and would add up to the first part if second order were exact.", "Orbital moments are means over a site's atoms, projected on orthogonalised (Löwdin) atomic orbitals, in second variation, and positive where parallel to the atom's spin.", "The anisotropy field 2|K|/M would be 50.7 T, but no field, magnetic hardness or energy product is given as a value where μ₀M is under 0.2 T.", "The dipolar part is summed over the spin density of the run without spin–orbit coupling. It leaves out each atom's field on itself, taking an atom to be all the points that lie nearest to it.", "In its projected form, r²SCAN sees the spin density only along the direction that is being tested, so a tilt of the spins away from that direction has no exchange field.", "The finest k-mesh has 3,456 points. The directions' energies are summed on it by tetrahedra, which have no smearing but converge more slowly with the k-mesh. The density, the spin and orbital moments and the elements' shares have a Gaussian smearing of 0.1 eV. The PAW data and the cutoff, of 627 eV, are the defaults of the DFT code."]}, "run_times": {"this_property": ["r²SCAN single point (8 atoms, 432 k-points, spin-polarised): 68 s on 4 vCPUs (Intel Xeon).", "NumPy and SciPy, dipolar sum over the spin density: 8 s on 4 vCPUs (Intel Xeon).", "r²SCAN single point with force-theorem magnetic anisotropy, continued from the converged state (8 atoms, 432 k-points, 3,456-point k-mesh for the non-self-consistent bands, spin-polarised): 9.6 min on 4 vCPUs (Intel Xeon).", "Together these used 43 vCPU-minutes."]}}